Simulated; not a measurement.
{"formula": "LaBi2Cu2O4Te2", "space_group": "I4/mmm", "property": "plasma frequency and Fermi velocity", "method": {"name": "r²SCAN+rVV10", "program": "The DFT code and BoltzTraP2 26.3.1", "known_error": "In our tests on 28 metals, its plasma frequencies missed the measured ones by 13% in the median and were mostly too high, most of all in the magnets Fe and FeSn, at 1.7 and 2.6 times the measured."}, "notes": ["BoltzTraP2 interpolated the bands from 273 irreducible k-points. The sums over the Fermi surface are at 300 K, without spin–orbit coupling. The plasma frequency is Drude's, unscreened. All electrons are taken to have one mean free path λ, which isn't calculated. Correlations that make electrons heavier are left out."], "structure": {"cell": {"a": 3.977, "c": 26.357}, "sites": [["La", "2a", 0, 0, 0], ["Bi", "4e", 0, 0, 0.4029], ["Cu", "4d", 0, 0.5, 0.25], ["O", "8g", 0, 0.5, 0.0572], ["Te", "4e", 0, 0, 0.1865]], "relaxed_in": "r²SCAN+rVV10", "starting_structure": "a calculated one from the Open Quantum Materials Database"}, "values": {"plasma_frequency_eV": 2.51, "rms_fermi_velocity_1e5_m_per_s": 5.0, "resistivity_times_mean_free_path_1e-16_ohm_m2": 40.8, "lowest_plasma_frequency_eV": 0.39, "highest_plasma_frequency_eV": 3.07, "resistivity_times_mean_free_path_along_best_axis_1e-16_ohm_m2": 27.5, "resistivity_times_mean_free_path_along_worst_axis_1e-16_ohm_m2": null}, "ground_state": {"method": "r²SCAN+rVV10", "program": "dft", "energy_above_hull_meV_per_atom": 0, "magnetic_order": "none"}, "notes_on_the_results": {"notes": ["The plasma frequency is 3.07 eV in the ab plane and 0.39 along c, with a root mean square of 2.51. On their own k-mesh, these sums have 0.18 states per eV and atom at the Fermi level.", "The resistivity times λ is 27.5 × 10⁻¹⁶ Ω m² in the ab plane and 1100 along c, with a harmonic mean of 40.8. A product of over 999 isn't given as a value, since it is only rough, and the k-mesh's noise can make it far too low."]}, "run_times": {"this_property": ["r²SCAN+rVV10 single point with band energies, 5 runs (11 atoms, 200 k-points): from 7 s (bands at 51 k-points) to 21 s (bands at 320 k-points) on 16 vCPUs (AMD EPYC), summing to 73 s.", "BoltzTraP2, band interpolation and Boltzmann transport, 3 runs (11 atoms, 2 bands): from 2 s (273 irreducible k-points) to 4 s (51 irreducible k-points) on 4 vCPUs (AMD EPYC), summing to 9 s.", "Together these used 20 vCPU-minutes."]}}